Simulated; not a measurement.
{"formula": "Sr3Ca12Mg", "space_group": "P4/mmm", "property": "orbital make-up of the electronic states", "method": {"name": "r²SCAN, with Löwdin's projections of the states", "program": "our DFT code", "known_error": "In our tests on 61 crystals, our DFT code and VASP agreed within 0.05 eV on a centre and 1 point on a share nine times in ten, but another choice of orbitals often changes a share by 10 to 60% of itself, and typically moves a centre by 0.1 eV, or by 0.3 for an early metal's d and 0.7 for a metal's p."}, "notes": ["Our DFT code projects the states on free atoms' orbitals, made orthogonal by Löwdin's method, and our own script averages over energy, so counts and shares are approximate.", "Densities of states are of both spins, and are converged to about 5%, except beside narrow peaks and in dips. Those at the Fermi level are averaged over about 0.1 eV, so beside a steep edge they take in its tail.", "The rest of the states lies in shells that aren't named, such as most elements' outer s, or in no orbital, as between the atoms. Most metals' empty p shells aren't projected on, so their neighbours' counts and shares take in part of that weight.", "The empty d shells of Sr and Ca are projected on for the shares, and not for the counts.", "The d shells of Sr and Ca are wide enough to take in part of the neighbours' states, so their weight at the Fermi level can be too high."], "values": {"states_at_the_fermi_level_per_eV_per_atom": 1.24, "mean_states_per_eV_per_atom_in_ranges_from_the_fermi_level": {"−1.5 to 0 eV": 0.79, "−0.3 to 0 eV": 1.18, "0 to 0.3 eV": 1.08, "0 to 1.5 eV": 1.55}, "shares_at_the_fermi_level_percent": {"Ca 3d": 51, "Sr 4d": 20, "the rest": 29}, "states_at_the_fermi_level_per_eV_per_atom_of_its_element": {"Sr 4d": 1.3, "Ca 3d": 0.85}}, "structure": {"cell": {"a": 5.652, "c": 21.975}, "sites": [["Sr", "1a", 0, 0, 0], ["Sr", "2g", 0, 0, 0.2617], ["Ca", "1c", 0.5, 0.5, 0], ["Ca", "1d", 0.5, 0.5, 0.5], ["Ca", "2h", 0.5, 0.5, 0.2644], ["Ca", "4i", 0, 0.5, 0.1314], ["Ca", "4i", 0, 0.5, 0.3936], ["Mg", "1b", 0, 0, 0.5]], "relaxed_in": "r²SCAN", "starting_structure": "a calculated one from the Alexandria database"}, "ground_state": {"method": "r²SCAN", "program": "our DFT code", "energy_above_hull_meV_per_atom": 31, "magnetic_order": "none"}, "notes_on_the_results": {"notes": ["This analysis names no shell of its elements.", "Within 1.5 eV of the Fermi level the density of states, per eV and atom and averaged over about 0.1 eV, is highest (2.14) at +1.05 eV. Within 1.5 eV of the Fermi level it is lowest (0.52) at −1.45 eV."]}, "run_times": {"this_property": ["Our DFT code, r²SCAN single point with density of states (16 atoms, 147 k-points, 432-point k-mesh for the density of states): 39 s on 16 vCPUs (AMD EPYC)."]}}